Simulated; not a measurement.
{"formula": "Zr8Sn2Sb", "space_group": "C2/m", "property": "relaxed structure and formation energy", "method": {"name": "r²SCAN", "program": "dft", "known_error": "On alloys and other crystals with few anions or none in our tests, it missed measured formation enthalpies by 0.05 eV per atom and volumes by 1.5% on average. Its competing phases and elements may have used any of our builds. Put on one zero, their energies agreed within 0.13 meV per atom in nine of ten, but about one magnetic run in fifty ended in another state."}, "notes": ["A learned potential took the relaxation's first steps, and DFT finished it. No distortion of lower symmetry was looked for, except any that an order of spins or orbitals brings, so the crystal may be unstable against one.", "The values with spin–orbit coupling rest on a further run, with no atom moved. All the others leave it out.", "The hull is built from a list of measured and predicted phases of these elements, in the same method. Most of those were relaxed by a learned potential and then loosely by DFT, which in a few left the potential's cell as it was.", "In our tests the cohesive energies of 22 transition metals missed by 0.4 eV per atom on average, and a compound carries its elements' errors in proportion.", "The states at the Fermi level are averaged over about 0.1 eV.", "A label such as Zr1 counts that element's sites, in the structure's order.", "The formation energy is relative to ω-Zr (lower in r²SCAN than its usual form), grey Sn and rhombohedral Sb.", "Our list of phases has no other structure of this formula, so none was compared.", "r²SCAN puts grey tin, the reference for Sn, about 0.1 eV per atom too far below white tin, the metal (against the real difference in Mehl et al., arXiv:2010.07168). So a metal's formation energy can be about 0.1 eV too high for each Sn atom, as our fit to measured intermetallics also finds, with a wide scatter. That changes its energy above the hull only where elemental Sn is a competing phase."], "structure": {"cell": {"a": 15.736, "b": 4.526, "c": 7.497, "beta": 111.68}, "sites": [["Zr", "4i", 0.0912, 0, 0.4438], ["Zr", "4i", 0.1785, 0, 0.916], ["Zr", "4i", 0.3521, 0, 0.7944], ["Zr", "4i", 0.4579, 0, 0.2498], ["Sn", "4i", 0.2863, 0, 0.3465], ["Sb", "2a", 0, 0, 0]], "relaxed_in": "r²SCAN", "before_relaxation": {"source": "a calculated one from the Alexandria database", "space_group": "C2/m", "cell": {"a": 15.764, "b": 4.536, "c": 7.49, "beta": 111.48}, "sites": [["Zr", "4i", 0.0911, 0, 0.4431], ["Zr", "4i", 0.1785, 0, 0.9154], ["Zr", "4i", 0.353, 0, 0.7967], ["Zr", "4i", 0.4577, 0, 0.25], ["Sn", "4i", 0.2858, 0, 0.3479], ["Sb", "2a", 0, 0, 0]]}}, "values": {"formation_energy_eV_per_atom": -0.407, "energy_above_hull_meV_per_atom": 110, "cohesive_energy_eV_per_atom": 5.37, "band_gap_eV": 0.0, "states_at_fermi_level_per_eV_per_atom": 0.9, "unenhanced_sommerfeld_coefficient_mJ_per_K2_per_mol_of_atoms": 2.12, "density_g_per_cm3": 7.29, "volume_Å3_per_atom": 22.55, "magnetic_order": "none", "formation_energy_with_spin_orbit_eV_per_atom": -0.407, "band_gap_with_spin_orbit_eV": 0.0, "states_at_fermi_level_with_spin_orbit_per_eV_per_atom": 0.9, "dimensions_of_bonding": 3, "is_polar": false, "nearest_neighbours_Å": {"Zr–Sn": 3.01, "Zr–Sb": 3.1}, "neighbours": {"Zr1": "3 Sn (2 at 3.01 and 1 at 3.41 Å), 8 Zr at 3.06 to 3.51 Å and 1 Sb at 3.10 Å", "Zr2": "3 Sn (1 at 3.04 and 2 at 3.18 Å), 8 Zr at 3.05 to 3.29 Å and 1 Sb at 3.10 Å [cuboctahedron]", "Zr3": "3 Sn (2 at 3.05 and 1 at 3.13 Å), 7 Zr at 3.13 to 3.29 Å and 2 Sb at 3.20 Å [cuboctahedron]", "Zr4": "1 Sn at 3.04 Å, 9 Zr at 3.05 to 3.51 Å and 2 Sb at 3.16 Å [cuboctahedron]", "Sn": "10 Zr at 3.01 to 3.41 Å", "Sb": "12 Zr (4 at 3.10, 4 at 3.16 and 4 at 3.20 Å) [cuboctahedron]"}, "shortest_distances_of_other_pairs_Å": {"Sn–Sn": 3.7}, "lowest_mixture_of_other_formulas": [{"formula": "Zr5Sn3", "space_group": "P6_3/mcm", "share_of_atoms": 0.485, "formation_energy_eV_per_atom": -0.633, "structure_is_from": "the Materials Project"}, {"formula": "Zr3Sb", "space_group": "I-4", "share_of_atoms": 0.364, "formation_energy_eV_per_atom": -0.577, "structure_is_from": "the Materials Project"}, {"formula": "Zr", "share_of_atoms": 0.151}], "energy_above_that_mixture_meV_per_atom": 110}, "notes_on_the_results": {"notes": ["No lower state came from starting with parallel or opposed spins."]}, "run_times": {"relaxation_and_ground_state": ["The learned potential PET-MAD, first guess at the structure, which DFT may not use (11 atoms): 11 s on 4 vCPUs (AMD EPYC).", "r²SCAN single point, 2 runs (11 atoms): 10 s (135 k-points, light settings) and 16 s (36 k-points, spin-polarised) on 4 vCPUs (AMD EPYC).", "r²SCAN single point, 20 runs (11 atoms): from 8 s to 25 s (both of those: 135 k-points, spin-polarised, light settings) on 16 vCPUs, summing to 4.1 min.", "r²SCAN relaxation (11 atoms, 160 k-points, 8 steps): 23 s on 16 vCPUs (AMD EPYC).", "r²SCAN single point with band energies (11 atoms, 200 k-points, bands at 282 k-points): 18 s on 16 vCPUs (AMD EPYC).", "r²SCAN single point with density of states (11 atoms, 80 k-points, 640-point k-mesh for the density of states): 10 s on 16 vCPUs (AMD EPYC).", "r²SCAN+SOC single point with density of states (11 atoms, 80 k-points, 640-point k-mesh for the density of states): 33 s on 16 vCPUs (AMD EPYC).", "Together these used 91 vCPU-minutes."]}}